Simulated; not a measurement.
{"formula": "Ni2CoAl", "space_group": "F-43m", "property": "magnetic ground state among collinear orders", "method": {"name": "r²SCAN", "program": "dft", "known_error": "On metals of V to Ni other than oxides and halides in our tests, it told rightly whether a magnet has a net moment or is an antiferromagnet in 82 of 96, made strong magnets' net moments 14% too large on average, and gave moments to 13 of 22 that have no magnetic order. Its competing phases and elements may have used any of our builds. Put on one zero, their energies agreed within 0.13 meV per atom in nine of ten, but about one magnetic run in fifty ended in another state."}, "notes": ["The moments are spins alone, and a site's is that within a sphere whose radius is about 0.4 of its atom's shortest bond.", "A label such as Ni1 counts that element's sites, in the structure's order.", "Moments that are too large can reverse the polarisation's sign, as they do in iron.", "r²SCAN puts the magnetic metals Cr, Fe and Co too low in energy beside many of their compounds, so one that has been made can seem unstable, most of all where that element is among its competing phases.", "In our tests r²SCAN made most magnetic metals' net moments too large, a few by over half. A weak moment can be several times too large, and even a large one may not be real."], "caution": "Some of these results are doubtful; see the notes after them.", "structure": {"cell": {"a": 5.648}, "sites": [["Ni", "4a", 0, 0, 0], ["Ni", "4c", 0.25, 0.25, 0.25], ["Co", "4b", 0.5, 0.5, 0.5], ["Al", "4d", 0.75, 0.75, 0.75]], "relaxed_in": "r²SCAN", "starting_structure": "a calculated one from the Alexandria database"}, "values": {"magnetic_order": "ferromagnetic", "kind_of_order_is_decided_in_this_method": true, "net_moment_μB_per_formula_unit": 2.47, "magnetisation_T": 0.64, "site_moments_μB": {"Ni1": 0.35, "Ni2": 0.66, "Co": 1.7, "Al": -0.04}, "spin_polarisation_at_fermi_level_percent": -59, "list_of_orders": [{"order": "parallel spins", "energy_meV_per_magnetic_atom": 0}, {"order": "spins opposed in 1/4 of the Co–Ni2 pairs at 2.45 Å, half of the Co–Co pairs at 3.99 Å and 7/12 of the Co–Ni2 pairs at 4.68 Å (0.5 μB on Ni)", "energy_meV_per_magnetic_atom": 29}, {"order": "spins opposed in 1/4 of the Co–Ni2 pairs at 2.45 Å, half of the Co–Co pairs at 3.99 Å and 3/4 of the Co–Ni2 pairs at 4.68 Å (0.4 μB on Ni)", "energy_meV_per_magnetic_atom": 30}]}, "ground_state": {"method": "r²SCAN", "program": "dft", "energy_above_hull_meV_per_atom": 111}, "notes_on_the_results": {"notes": ["By their coarse meshes of k-points, the list's energies can be several meV off.", "The polarisation is averaged over about 0.1 eV, and is negative since it favours the minority spin.", "The crystal's relaxation moved far from the starting structure.", "The crystal's relaxation began in space group I-4m2 with 4 atoms in the primitive cell, and ended within 0.03 Å of the higher symmetry of space group F-43m.", "Another structure of this formula, one built by analogy with a form of Ni₂MnAl, in space group Fm-3m, lies 11 meV per atom below the crystal.", "This is the lowest state found from 15 collinear starts. The list's distances and energies, per magnetic atom, are from rougher runs with fewer k-points, on the structure relaxed from parallel spins. With the two compared states relaxed and with the full k-points, the best other state of short period (spins opposed in 1/4 of the Co–Ni2 pairs at 2.45 Å, half of Co–Co at 3.99 Å and 3/4 of Co–Ni2 at 4.68 Å) lies 27 meV per magnetic atom higher. An order that turns over less often, as with two layers up and two down, or unevenly, as with one spin in four, lies closer to parallel spins, at +24 meV per magnetic atom with the full k-points, but isn't counted as the best other state. The list leaves out further states, from +54 up. The atoms that count as magnetic here are half of the Ni and all of the Co."]}}